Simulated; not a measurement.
{"formula": "Na2HgNiF6", "space_group": "P2_1/c", "property": "electric field gradients and quadrupole couplings", "method": {"name": "r²SCAN+U (U = 2.4 eV on Ni)", "program": "our DFT code", "known_error": "These runs use our DFT code's usual PAW data, as the ground state did."}, "notes": ["The gradients are for atoms at rest. Vzz is the tensor's principal value of largest size. A coupling is the size of eQVzz/h, for the isotope's tabulated quadrupole moment Q (Stone, IAEA, INDC(NDS)-0833, 2021). A site's number counts its element's sites in the structure's order.", "Spin–orbit coupling is left out, which can move the gradients at and beside Hg. In our tests it moved some heavy elements' by next to nothing, and Bi's in Bi₂Se₃ by over half.", "We haven't compared a gradient at Hg with measurement, so the known error doesn't cover it.", "The gradients are those of the magnetic state, whose order, uneven filling of the orbitals or slight distortion can give a site a gradient or an asymmetry that the structure's symmetry forbids. Where it makes a site's atoms differ, the largest is given. An NQR line leaves out the hyperfine field of that order, which would split it.", "The remaining notes are on the crystal's structure and ground state.", "In our tests on five chlorides and bromides, the gap in r²SCAN with a U was up to 1.5 eV too narrow. We have tested no fluoride, whose gap may be several eV too narrow.", "r²SCAN+U can choose the wrong magnetic order, or give one to a crystal that really has none."], "caution": "Some of these results are doubtful; see the notes after them.", "structure": {"cell": {"a": 5.507, "b": 5.851, "c": 9.783, "beta": 124.99}, "sites": [["Na", "4e", 0.2493, 0.0568, 0.7357], ["Hg", "2a", 0, 0, 0], ["Ni", "2d", 0.5, 0, 0.5], ["F", "4e", 0.1434, 0.0797, 0.2717], ["F", "4e", 0.2428, 0.6711, 0.0473], ["F", "4e", 0.4211, 0.217, 0.0876]], "relaxed_in": "r²SCAN+U (U = 2.4 eV on Ni)", "starting_structure": "a calculated one from the Alexandria database"}, "values": {"sites": {"Na": {"Vzz_1e21_V_per_m2": -0.96, "asymmetry": 0.66, "isotope": "23Na", "quadrupole_coupling_size_MHz": 2.42, "highest_NQR_line_MHz": 1.29}, "Hg": {"Vzz_1e21_V_per_m2": -11.7, "asymmetry": 0.82, "Vzz_axis": "at 24° to its shortest bond (to F)", "isotope": "201Hg", "quadrupole_coupling_size_MHz": 109, "highest_NQR_line_MHz": 60.3}, "Ni": {"Vzz_1e21_V_per_m2": 0.59, "asymmetry": 0.39, "isotope": "61Ni", "quadrupole_coupling_size_MHz": 2.3, "highest_NQR_line_MHz": 1.18}, "F1": {"Vzz_1e21_V_per_m2": 7.64, "asymmetry": 0.28}, "F2": {"Vzz_1e21_V_per_m2": 10.2, "asymmetry": 0.18}, "F3": {"Vzz_1e21_V_per_m2": 8.17, "asymmetry": 0.24}}}, "ground_state": {"method": "r²SCAN+U", "program": "our DFT code", "energy_above_hull_meV_per_atom": 24, "magnetic_order": "antiferromagnetic"}, "notes_on_the_results": {"notes": ["The gradient at Ni is less sure than the known error says. In our repeats of gradients over 0.3 × 10²¹ V/m² that passed our other checks, our DFT code's and VASP's sizes differed by over a quarter at 17 of 48 sites of Ni, against 4% of the sites of most other elements.", "Where the asymmetry is near 1, Vzz's sign and axis say little."]}, "run_times": {"this_property": ["Our DFT code, r²SCAN+U single point with electric field gradients (40 atoms, 96 k-points, spin-polarised): 2.1 min on 16 vCPUs (Intel Xeon)."]}}